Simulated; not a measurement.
{"material": "amorphous La₀.₆Be₀.₄O₁.₃ on GaSb", "family": "amorphous insulators on silicon, germanium and other cubic channels", "design": {"channel": "GaSb", "host": "La", "guest": "Be", "share": 0.4, "nitrogen": 0}, "what": "one cell of amorphous La₀.₆Be₀.₄O₁.₃", "formula": "Be19La28O61", "method": "Quenched from the melt with the learned potential PET-MAD, which also gave the vibrations, and relaxed with its cell in r²SCAN (our DFT code). The gap with vibrations is from one snapshot, so its difference from the gap at rest is noisy. A gap is at Γ. It passes over one filled level for every 20 anions, and up to as many empty ones that are spread over fewer than ten atoms. The optical permittivity is from r²SCAN in VASP.", "check_against_measurements": {"summary": "This method failed its check, against internal photoemission from one group on 12 channels and photoemission from seven groups on silicon. Between channels, a change in the insulator's conduction edge over the channel's valence edge was 0.68 eV off (root mean square), where 0.5 was allowed and predicting no change gives 0.70. A change of insulator was 0.69 eV off for electrons, against 0.64, and 0.87 for holes, against 0.92. Without silica, both were about twice as far off as predicting no change. Against internal photoemission, the conduction edges of insulators other than silica lay 0.5 eV too low on silicon, on average, and 0.5 eV too high on germanium. Barriers for holes were 0.7 eV too high on average, and Al₂O₃'s and HfO₂'s on silicon 0.9 to 2.3 eV too high. Nine of the alloy channels weren't compared, SiGe among them. The channel's gap, which the barrier for electrons subtracts, is unchecked, as are the density, the permittivity and the bonds.", "properties": {}}, "caveats": ["By our own rule, a cell is partly crystallised if its cations' strongest Bragg peak is over half a perfect crystal's. Glassy ones have 0.15 to 0.4 of it, and some lie between.", "The hybrid's gaps of these glasses can miss those of real films by about 2 eV either way. Silica's is 9.9 eV against a measured 8.9 (Afanas'ev and Stesmans, 2000)."], "quench_ps": 13.8, "partly_crystallised": false, "density_g_cm3": 5.499, "optical_permittivity_zz": 3.903, "gap_ev": {"r2scan": 4.31, "hse06": 5.339, "dielectric_dependent_pbe0": 6.139, "dielectric_dependent_pbe0_with_vibrations": 5.966}, "cations": {"Be": {"anions_around": 3.579, "median_bond_angstrom": 1.624}, "La": {"anions_around": 6.964, "median_bond_angstrom": 2.501}}, "largest_force_left_ev_angstrom": 0.022, "structure_from_learned_potential": {"lattice_angstrom": [[11.441, 0.0, 0.0], [0.0, 11.441, 0.0], [0.0, 0.0, 11.441]], "sites_fractional": [["O", 0.6814, 0.5608, 0.1977], ["O", 0.567, 0.5555, 0.4291], ["O", 0.4444, 0.1155, 0.4809], ["La", 0.1516, 0.5873, 0.8994], ["O", 0.4129, 0.1483, 0.8799], ["O", 0.133, 0.8018, 0.9431], ["La", 0.3786, 0.7483, 0.0578], ["La", 0.4371, 0.9193, 0.4345], ["La", 0.2053, 0.7259, 0.5939], ["O", 0.6436, 0.9345, 0.333], ["Be", 0.1437, 0.8555, 0.0705], ["O", 0.7994, 0.6555, 0.907], ["O", 0.9837, 0.2846, 0.6297], ["La", 0.8565, 0.9758, 0.2843], ["La", 0.6161, 0.4332, 0.7346], ["O", 0.5561, 0.7219, 0.9473], ["Be", 0.996, 0.9163, 0.7149], ["La", 0.407, 0.1853, 0.674], ["O", 0.2415, 0.1961, 0.1077], ["O", 0.5526, 0.1194, 0.2337], ["Be", 0.7712, 0.3053, 0.8775], ["Be", 0.522, 0.0513, 0.8572], ["Be", 0.8411, 0.3267, 0.631], ["La", 0.6564, 0.7333, 0.3212], ["O", 0.3349, 0.5395, 0.0325], ["O", 0.5013, 0.588, 0.6518], ["Be", 0.9121, 0.7192, 0.3892], ["O", 0.9079, 0.8418, 0.7737], ["O", 0.0241, 0.5335, 0.0703], ["O", 0.8746, 0.2993, 0.9638], ["Be", 0.686, 0.7403, 0.8859], ["O", 0.5457, 0.311, 0.5905], ["O", 0.732, 0.015, 0.1341], ["O", 0.3124, 0.6609, 0.7725], ["La", 0.7585, 0.467, 0.4012], ["O", 0.2874, 0.5259, 0.5845], ["Be", 0.6145, 0.9862, 0.2077], ["O", 0.7847, 0.2608, 0.7505], ["O", 0.4551, 0.9229, 0.9099], ["Be", 0.5383, 0.6369, 0.5318], ["O", 0.1202, 0.8872, 0.6894], ["O", 0.6766, 0.3889, 0.9279], ["O", 0.2583, 0.2445, 0.5157], ["La", 0.8079, 0.5089, 0.049], ["La", 0.8516, 0.6636, 0.6743], ["Be", 0.353, 0.6712, 0.3257], ["Be", 0.4914, 0.2486, 0.2457], ["O", 0.8136, 0.663, 0.4644], ["O", 0.8016, 0.4694, 0.6433], ["O", 0.8731, 0.0282, 0.9554], ["La", 0.648, 0.1627, 0.4552], ["O", 0.3359, 0.9034, 0.6195], ["Be", 0.1832, 0.0822, 0.0661], ["La", 0.1138, 0.5547, 0.2663], ["O", 0.1984, 0.1293, 0.7442], ["O", 0.8633, 0.377, 0.217], ["La", 0.492, 0.4939, 0.1868], ["La", 0.3456, 0.3453, 0.9449], ["O", 0.6342, 0.0846, 0.9379], ["O", 0.9862, 0.0493, 0.4412], ["La", 0.104, 0.4332, 0.5945], ["O", 0.4764, 0.2992, 0.1094], ["La", 0.2416, 0.9605, 0.844], ["Be", 0.2506, 0.2638, 0.2268], ["O", 0.4534, 0.7022, 0.2404], ["O", 0.3984, 0.4157, 0.767], ["O", 0.0917, 0.0931, 0.9699], ["O", 0.1461, 0.3448, 0.2509], ["O", 0.7089, 0.8722, 0.9508], ["La", 0.4858, 0.793, 0.7306], ["O", 0.9567, 0.0392, 0.6722], ["Be", 0.899, 0.0432, 0.5471], ["La", 0.4099, 0.4071, 0.4622], ["O", 0.2566, 0.0378, 0.3782], ["O", 0.5353, 0.9014, 0.1206], ["La", 0.9649, 0.2593, 0.361], ["O", 0.3595, 0.2489, 0.305], ["O", 0.6824, 0.7714, 0.7456], ["O", 0.0579, 0.6027, 0.7075], ["La", 0.4335, 0.0792, 0.0755], ["La", 0.9972, 0.1971, 0.8099], ["O", 0.7875, 0.164, 0.313], ["O", 0.8016, 0.2966, 0.4989], ["Be", 0.3296, 0.1608, 0.4118], ["O", 0.5473, 0.0304, 0.7214], ["La", 0.7321, 0.2241, 0.1338], ["O", 0.5737, 0.339, 0.3173], ["O", 0.2916, 0.7675, 0.3988], ["O", 0.8646, 0.7699, 0.2723], ["O", 0.1866, 0.7531, 0.1638], ["O", 0.0095, 0.4621, 0.4199], ["La", 0.9138, 0.8187, 0.9744], ["Be", 0.7344, 0.005, 0.9966], ["La", 0.7444, 0.9917, 0.7497], ["Be", 0.5748, 0.8601, 0.9899], ["O", 0.9603, 0.1424, 0.1591], ["Be", 0.9793, 0.0531, 0.0522], ["O", 0.3164, 0.5407, 0.3194], ["La", 0.1561, 0.0633, 0.5627], ["O", 0.0247, 0.9244, 0.121], ["O", 0.7709, 0.0189, 0.5447], ["O", 0.1418, 0.3746, 0.8916], ["La", 0.047, 0.3148, 0.072], ["Be", 0.3711, 0.5433, 0.7016], ["O", 0.249, 0.9615, 0.0735], ["La", 0.1389, 0.8803, 0.3078], ["O", 0.5451, 0.7684, 0.5146], ["O", 0.0437, 0.7353, 0.4228]]}, "structure_after_r2scan": {"lattice_angstrom": [[11.687, 0.128, 0.14], [0.128, 11.572, -0.202], [0.14, -0.202, 11.253]], "sites_fractional": [["O", 0.6793, 0.5614, 0.2014], ["O", 0.5548, 0.5529, 0.4198], ["O", 0.4406, 0.1061, 0.4785], ["La", 0.1578, 0.5972, 0.9267], ["O", 0.4228, 0.1534, 0.8753], ["O", 0.1285, 0.8151, 0.9297], ["La", 0.388, 0.7567, 0.0637], ["La", 0.425, 0.9091, 0.4496], ["La", 0.2033, 0.7163, 0.6107], ["O", 0.6283, 0.9378, 0.3327], ["Be", 0.1476, 0.871, 0.0604], ["O", 0.8112, 0.6635, 0.9195], ["O", 0.9879, 0.2711, 0.6284], ["La", 0.8479, 0.976, 0.2844], ["La", 0.6148, 0.4272, 0.7378], ["O", 0.5654, 0.7266, 0.944], ["Be", 0.9947, 0.9159, 0.6964], ["La", 0.4077, 0.1898, 0.6732], ["O", 0.243, 0.2009, 0.0993], ["O", 0.5555, 0.1243, 0.2231], ["Be", 0.7753, 0.3276, 0.886], ["Be", 0.5309, 0.0571, 0.8462], ["Be", 0.8411, 0.3274, 0.6332], ["La", 0.6526, 0.7355, 0.3243], ["O", 0.3424, 0.5449, 0.0323], ["O", 0.4989, 0.5751, 0.6486], ["Be", 0.9003, 0.714, 0.3755], ["O", 0.9155, 0.8356, 0.7558], ["O", 0.0326, 0.5323, 0.0924], ["O", 0.8757, 0.3129, 0.9707], ["Be", 0.6977, 0.7389, 0.8854], ["O", 0.5481, 0.3088, 0.5836], ["O", 0.7306, 0.0113, 0.1304], ["O", 0.317, 0.6551, 0.7814], ["La", 0.7365, 0.4561, 0.4037], ["O", 0.286, 0.5231, 0.5881], ["Be", 0.6098, 0.9888, 0.2048], ["O", 0.788, 0.2756, 0.7582], ["O", 0.4711, 0.9296, 0.8972], ["Be", 0.5321, 0.6297, 0.5295], ["O", 0.1188, 0.9024, 0.6613], ["O", 0.6805, 0.4094, 0.9374], ["O", 0.2641, 0.2472, 0.5217], ["La", 0.8187, 0.5224, 0.0621], ["La", 0.8646, 0.6503, 0.6634], ["Be", 0.3502, 0.6671, 0.3298], ["Be", 0.4901, 0.2491, 0.2413], ["O", 0.8096, 0.6504, 0.4517], ["O", 0.7943, 0.4686, 0.6444], ["O", 0.8739, 0.0335, 0.9523], ["La", 0.6417, 0.152, 0.4569], ["O", 0.3455, 0.8825, 0.6449], ["Be", 0.1854, 0.0901, 0.0539], ["La", 0.1152, 0.5423, 0.3014], ["O", 0.2009, 0.1319, 0.7464], ["O", 0.8637, 0.3868, 0.2386], ["La", 0.4954, 0.495, 0.1813], ["La", 0.3411, 0.3485, 0.947], ["O", 0.6399, 0.0852, 0.9287], ["O", 0.9832, 0.0473, 0.432], ["La", 0.1238, 0.4137, 0.6399], ["O", 0.4656, 0.3029, 0.1086], ["La", 0.2474, 0.9597, 0.8255], ["Be", 0.2512, 0.2597, 0.2274], ["O", 0.4492, 0.7088, 0.2483], ["O", 0.3952, 0.4094, 0.7626], ["O", 0.0844, 0.1051, 0.9728], ["O", 0.1443, 0.3362, 0.2585], ["O", 0.712, 0.8757, 0.939], ["La", 0.4925, 0.7725, 0.7391], ["O", 0.9403, 0.0359, 0.6674], ["Be", 0.8951, 0.0374, 0.5376], ["La", 0.4074, 0.4047, 0.4605], ["O", 0.2512, 0.0326, 0.3885], ["O", 0.5334, 0.906, 0.1149], ["La", 0.9602, 0.2631, 0.3724], ["O", 0.3579, 0.237, 0.3032], ["O", 0.6937, 0.7535, 0.7403], ["O", 0.0653, 0.6, 0.7229], ["La", 0.4339, 0.0834, 0.0688], ["La", 0.9726, 0.1836, 0.817], ["O", 0.7811, 0.1658, 0.3149], ["O", 0.7995, 0.2899, 0.5054], ["Be", 0.3294, 0.1542, 0.4132], ["O", 0.5577, 0.0421, 0.7051], ["La", 0.7396, 0.2204, 0.134], ["O", 0.5692, 0.3377, 0.3128], ["O", 0.2786, 0.758, 0.4073], ["O", 0.8499, 0.7719, 0.2649], ["O", 0.1966, 0.772, 0.1483], ["O", 0.0402, 0.453, 0.459], ["La", 0.9197, 0.8287, 0.9645], ["Be", 0.7343, 0.0063, 0.9894], ["La", 0.7391, 0.9686, 0.7343], ["Be", 0.5775, 0.8667, 0.9802], ["O", 0.9487, 0.154, 0.159], ["Be", 0.98, 0.0599, 0.0572], ["O", 0.3218, 0.5368, 0.318], ["La", 0.1374, 0.0915, 0.5614], ["O", 0.0268, 0.9351, 0.1207], ["O", 0.7734, 0.0044, 0.5239], ["O", 0.1467, 0.3905, 0.8928], ["La", 0.0499, 0.3194, 0.0759], ["Be", 0.3706, 0.538, 0.7045], ["O", 0.2509, 0.9716, 0.0534], ["La", 0.1325, 0.874, 0.3136], ["O", 0.5413, 0.7603, 0.5201], ["O", 0.029, 0.7253, 0.4063]]}, "run_times": ["r²SCAN and HSE06 on the channel's crystal in our DFT code (8 atoms): 64 s on 16 vCPUs (AMD EPYC).", "melt, quench and vibrations of the glass with PET-MAD, 6 runs (108 atoms): 2,262 to 2,686 s each on 4 vCPUs (AMD EPYC).", "r²SCAN relaxation of the glass in our DFT code, 6 runs (108 atoms): 210 to 685 s each on 16 vCPUs (AMD EPYC, Intel Xeon).", "levels of the glass in our DFT code, once with HSE06 and twice with dielectric-dependent PBE0, 6 runs (108 atoms): 259 to 440 s each on 16 vCPUs (AMD EPYC, Intel Xeon).", "melt and quench of the insulator on the channel with PET-MAD, 10 runs (261 atoms): 634 to 1,539 s each on 16 vCPUs (AMD EPYC, Intel Xeon).", "r²SCAN relaxation of the stack in our DFT code, 10 runs (261 atoms): 400 to 1,445 s each on 16 vCPUs (AMD EPYC, Intel Xeon)."]}